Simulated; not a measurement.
{"formula": "Mn3In2Sb3O14", "space_group": "C2/m", "property": "a calculation that gave no result", "of": {"calculation": "magnetocrystalline anisotropy", "settings": {"functional": "r2SCAN", "self-consistent": false}}, "method": {"name": "magnetocrystalline anisotropy, for the crystal as relaxed in r²SCAN+U (U = 1.7 eV on Mn)", "program": "dft"}, "notes": ["The remaining notes are on the crystal's structure and ground state.", "In our tests on oxides of divalent Mn or Ni, the gap in r²SCAN with a U was mostly too narrow, by up to 1.8 eV.", "r²SCAN+U can choose the wrong magnetic order, or give one to a crystal that really has none."], "caution": "The crystal's structure or ground state is in some doubt; see the notes after the results.", "structure": {"cell": {"a": 12.165, "b": 7.097, "c": 7.252, "beta": 124.18}, "sites": [["Mn", "2a", 0, 0, 0], ["Mn", "2b", 0, 0.5, 0], ["Mn", "2c", 0, 0, 0.5], ["In", "4f", 0.25, 0.25, 0.5], ["Sb", "2d", 0, 0.5, 0.5], ["Sb", "4e", 0.25, 0.25, 0], ["O", "4i", 0.1271, 0, 0.3815], ["O", "4i", 0.1701, 0, 0.9372], ["O", "4i", 0.4034, 0, 0.6392], ["O", "8j", 0.119, 0.289, 0.6782], ["O", "8j", 0.1285, 0.3009, 0.0901]], "relaxed_in": "r²SCAN+U (U = 1.7 eV on Mn)", "starting_structure": "a calculated one from the Materials Project"}, "ground_state": {"method": "r²SCAN+U", "program": "dft", "energy_above_hull_meV_per_atom": 40, "magnetic_order": "ferrimagnetic", "kind_of_order_is_decided_in_this_method": false}, "notes_on_the_results": {"notes": ["The anisotropy is not settled, since the spins' response to spin–orbit coupling comes out unstable. An unstable response may be the method's fault, or the calculated collinear order may be no minimum.", "The remaining notes are on the crystal's structure and ground state.", "The magnetic order is undecided, since the lowest states are too close to rank with confidence."]}, "run_times": {"this_calculation": ["r²SCAN single point with force-theorem magnetic anisotropy, stopped by an error, 3 runs (22 atoms, 48 k-points, spin-polarised): 48 to 82 s each on 16 vCPUs (AMD EPYC), summing to 3.2 min."]}}